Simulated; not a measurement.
{"formula": "WCuAl2", "space_group": "Cmmm", "property": "Bader charges", "method": {"name": "r²SCAN, with Bader's analysis of the density", "program": "our DFT code", "known_error": "In our tests on over 100 crystals, our DFT code's and VASP's mean charges of an element differed by 0.01 e in the median, and by about 0.3 e at most, in perchlorates, where our DFT code's match a calculation with all the electrons."}, "notes": ["A Bader charge is not an oxidation state: in a salt it's usually smaller, and in an alloy it also counts how the atoms share the space.", "Our own script averages the atoms' charges, and gives any maximum of the density on a bond between two like atoms of a non-metal or metalloid to those atoms.", "Electrons between the atoms, as in an electride, count as an atom's unless the density has a maximum there.", "The values leave out spin–orbit coupling."], "values": {"mean_charges_e": {"W": -2.48, "Cu": -0.6, "Al": 1.54}, "mean_basin_volumes_Å3": {"W": 26.9, "Cu": 15.2, "Al": 7.7}}, "structure": {"cell": {"a": 5.586, "b": 7.464, "c": 2.756}, "sites": [["W", "2a", 0, 0, 0], ["Cu", "2b", 0.5, 0, 0], ["Al", "4f", 0.25, 0.25, 0.5]], "relaxed_in": "r²SCAN", "starting_structure": "a calculated one from the Alexandria database"}, "ground_state": {"method": "r²SCAN", "program": "our DFT code", "energy_above_hull_meV_per_atom": 111, "magnetic_order": "none"}, "run_times": {"this_property": ["Our DFT code, r²SCAN single point with Bader charges (4 atoms, 3,456 k-points): 75 s on 4 vCPUs (Intel Xeon)."]}}